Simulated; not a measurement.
{"formula": "Ti4Ta2C3P3", "space_group": "C2/c", "property": "relaxed structure and formation energy", "method": {"name": "r²SCAN", "program": "dft", "known_error": "On compounds other than oxides and halides in our tests, it missed measured formation enthalpies by 0.06 eV per atom and volumes by 1.6% on average. Its competing phases and elements may have used any of our builds. Put on one zero, their energies agreed within 0.13 meV per atom in nine of ten, but about one magnetic run in fifty ended in another state."}, "notes": ["A learned potential took the relaxation's first steps, and DFT finished it. No distortion of lower symmetry was looked for, except any that an order of spins or orbitals brings, so the crystal may be unstable against one.", "The values with spin–orbit coupling rest on a further run, with no atom moved. All the others leave it out.", "The hull is built from a list of measured and predicted phases of these elements, in the same method. Most of those were relaxed by a learned potential and then loosely by DFT, which in a few left the potential's cell as it was.", "In our tests the cohesive energies of 22 transition metals missed by 0.4 eV per atom on average, and a compound carries its elements' errors in proportion.", "The states at the Fermi level are averaged over about 0.1 eV.", "A label such as Ti1 counts that element's sites, in the structure's order.", "The formation energy is relative to ω-Ti (lower in r²SCAN than its usual form), bcc Ta, graphite and black P (measured enthalpies usually start from red P or else from white P, which lies higher).", "Our list of phases has no other structure of this formula, so none was compared."], "values": {"formation_energy_eV_per_atom": -1.093, "energy_above_hull_meV_per_atom": 0, "cohesive_energy_eV_per_atom": 6.73, "band_gap_eV": 0.0, "states_at_fermi_level_per_eV_per_atom": 0.29, "unenhanced_sommerfeld_coefficient_mJ_per_K2_per_mol_of_atoms": 0.69, "density_g_per_cm3": 7.34, "volume_Å3_per_atom": 12.86, "magnetic_order": "none", "formation_energy_with_spin_orbit_eV_per_atom": -1.092, "band_gap_with_spin_orbit_eV": 0.0, "states_at_fermi_level_with_spin_orbit_per_eV_per_atom": 0.3, "dimensions_of_bonding": 3, "is_polar": false, "nearest_neighbours_Å": {"Ti–C": 2.17, "Ta–C": 2.18, "Ti–P": 2.49}, "neighbours": {"Ti1 and Ti2": "3 C at 2.17 to 2.20 Å, 3 P at 2.49 to 2.52 Å, 6 Ti at 2.96 to 3.40 Å and 4 Ta at 2.98 to 3.25 Å [TiC₃P₃ octahedron, angles 79 to 95°]", "Ta": "3 C (1 at 2.18 and 2 at 2.21 Å), 3 P (1 at 2.54, 1 at 2.55 and 1 at 2.56 Å), 8 Ti (2 at 2.98, 4 at 3.21 and 2 at 3.25 Å) and 2 Ta at 3.00 and 3.39 Å [TaC₃P₃ octahedron, angles 80 to 95°]", "C1": "2 Ta at 2.18 Å and 4 Ti at 2.20 Å", "C2": "4 Ti (2 at 2.17 and 2 at 2.20 Å) and 2 Ta at 2.21 Å", "P1 and P2": "4 Ti at 2.49 to 2.52 Å and 2 Ta at 2.54 to 2.56 Å"}, "lowest_mixture_of_other_formulas": [{"formula": "TiP", "space_group": "P6_3/mmc", "share_of_atoms": 0.357, "formation_energy_eV_per_atom": -1.314, "structure_is_from": "the Materials Project"}, {"formula": "Ti3Ta2C5", "space_group": "C2/m", "share_of_atoms": 0.357, "formation_energy_eV_per_atom": -0.934, "structure_is_from": "our own calculations"}, {"formula": "Ti2Ta4C3P3", "space_group": "C2/c", "share_of_atoms": 0.286, "formation_energy_eV_per_atom": -1.003, "structure_is_from": "OQMD"}], "energy_above_that_mixture_meV_per_atom": -4}, "structure": {"cell": {"a": 9.667, "b": 5.582, "c": 11.882, "beta": 105.76}, "sites": [["Ti", "8f", 0.1172, 0.0803, 0.1014], ["Ti", "8f", 0.2148, 0.0851, 0.3986], ["Ta", "8f", 0.0509, 0.4153, 0.8983], ["C", "4c", 0.25, 0.25, 0], ["C", "8f", 0.0837, 0.2489, 0.5], ["P", "4e", 0, 0.9248, 0.25], ["P", "8f", 0.1708, 0.4127, 0.2503]], "relaxed_in": "r²SCAN", "before_relaxation": {"source": "a calculated one from the Open Quantum Materials Database", "space_group": "C2/c", "cell": {"a": 9.658, "b": 5.574, "c": 11.943, "beta": 105.66}, "sites": [["Ti", "8f", 0.1169, 0.0808, 0.101], ["Ti", "8f", 0.2151, 0.0851, 0.399], ["Ta", "8f", 0.0507, 0.4152, 0.8979], ["C", "4c", 0.25, 0.25, 0], ["C", "8f", 0.0836, 0.2494, 0.5], ["P", "4e", 0, 0.9267, 0.25], ["P", "8f", 0.1715, 0.4123, 0.2502]]}}, "notes_on_the_results": {"notes": ["Through its 3 C and 3 P, each Ti shares a face with 1 Ti, edges with 5 Ti and 4 Ta, and corners with 5 Ti (Ti–C/P–Ti 138 to 180°) and 4 Ta. Through its 3 C and 3 P, Ta shares a face with 1 Ta, edges with 8 Ti and 1 Ta, and corners with 8 Ti and 1 Ta (Ta–C–Ta 180°).", "The relaxed crystal is itself among the listed phases, one from OQMD.", "No lower state came from starting with parallel spins."]}, "run_times": {"relaxation_and_ground_state": ["The learned potential PET-MAD, first guess at the structure, which DFT may not use (24 atoms): 11 s on 4 vCPUs (AMD EPYC).", "r²SCAN single point (24 atoms, 32 k-points, spin-polarised): 26 s on 4 vCPUs (AMD EPYC).", "r²SCAN single point, 4 runs (24 atoms): from 9 s (120 k-points, light settings) to 19 s (288 k-points) on 16 vCPUs (AMD EPYC), summing to 54 s.", "r²SCAN relaxation (24 atoms, 144 k-points, 5 steps): 14 s on 16 vCPUs (AMD EPYC).", "r²SCAN single point with band energies (24 atoms, 144 k-points, bands at 194 k-points): 32 s on 16 vCPUs (AMD EPYC).", "r²SCAN single point with density of states (24 atoms, 64 k-points, 512-point k-mesh for the density of states): 18 s on 16 vCPUs (AMD EPYC).", "r²SCAN+SOC single point with density of states (24 atoms, 64 k-points, 512-point k-mesh for the density of states): 67 s on 16 vCPUs (AMD EPYC).", "Together these used 52 vCPU-minutes."]}}